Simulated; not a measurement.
{"formula": "Cs2LiAsI6", "space_group": "Fm-3m", "property": "relaxed structure and formation energy", "method": {"name": "r²SCAN+rVV10", "program": "our DFT code"}, "notes": ["A learned potential took the relaxation's first steps, and DFT finished it. No distortion of lower symmetry was looked for, except any that an order of spins or orbitals brings, so the crystal may be unstable against one.", "The values with spin–orbit coupling rest on a further run, with no atom moved. All the others leave it out. In our tests on six compounds, our DFT code and VASP differed by 0.01 eV per atom on average in the coupling's effect on the formation energy.", "The hull is built from a list of measured and predicted phases of these elements, in the same method. Most of those were relaxed by a learned potential and then loosely by DFT, which in a few left the potential's cell as it was.", "The formation energy is relative to bcc Cs, bcc Li, grey As and solid I₂.", "Our list of phases has no other structure of this formula, so none was compared.", "The gap of a halide in r²SCAN+rVV10 is typically 25 to 35% too narrow, by our tests.", "With spin–orbit coupling a gap in r²SCAN+rVV10 is usually too narrow, so it needn't be nearer the real one than the gap without."], "values": {"formation_energy_eV_per_atom": -1.075, "energy_above_hull_meV_per_atom": 40, "cohesive_energy_eV_per_atom": 2.57, "band_gap_eV": 1.64, "gap_is_direct": false, "least_direct_gap_eV": 2.02, "density_g_per_cm3": 4.7, "volume_Å3_per_atom": 39.15, "magnetic_order": "none", "formation_energy_with_spin_orbit_eV_per_atom": -1.063, "band_gap_with_spin_orbit_eV": 1.44, "least_direct_gap_with_spin_orbit_eV": 1.76, "dimensions_of_bonding": 3, "is_polar": false, "nearest_neighbours_Å": {"As–I": 2.86, "Li–I": 2.95, "Cs–I": 4.11}, "neighbours": {"Cs": "12 I at 4.11 Å [CsI₁₂ cuboctahedron]", "Li": "6 I at 2.95 Å [LiI₆ octahedron]", "As": "6 I at 2.86 Å [AsI₆ octahedron]", "I": "1 As at 2.86 Å, 1 Li at 2.95 Å and 4 Cs at 4.11 Å"}, "lowest_mixture_of_other_formulas": [{"formula": "Cs3As2I9", "space_group": "P6_3/mmc", "share_of_atoms": 0.7, "formation_energy_eV_per_atom": -0.945, "structure_is_by_analogy": true}, {"formula": "Cs3Li2I5", "space_group": "C2/m", "share_of_atoms": 0.167, "formation_energy_eV_per_atom": -1.628, "structure_is_from": "the Materials Project"}, {"formula": "LiI", "space_group": "Fm-3m", "share_of_atoms": 0.133, "formation_energy_eV_per_atom": -1.365, "structure_is_from": "the Materials Project"}], "energy_above_that_mixture_meV_per_atom": 40}, "structure": {"cell": {"a": 11.613}, "sites": [["Cs", "8c", 0.25, 0.25, 0.25], ["Li", "4a", 0, 0, 0], ["As", "4b", 0.5, 0.5, 0.5], ["I", "24e", 0.254, 0, 0]], "relaxed_in": "r²SCAN+rVV10", "before_relaxation": {"source": "a calculated one from the Alexandria database", "space_group": "Fm-3m", "cell": {"a": 11.854}, "sites": [["Cs", "8c", 0.25, 0.25, 0.25], ["Li", "4a", 0, 0, 0], ["As", "4b", 0.5, 0.5, 0.5], ["I", "24e", 0.2558, 0, 0]]}}, "notes_on_the_results": {"notes": ["Through its 6 I, Li shares corners with 6 As. Through its 6 I, As shares corners with 6 Li. That count leaves out Cs.", "No moments survive from a start with parallel spins.", "The band gap is indirect, from Γ to L. The least direct gap lies at L."], "on_the_method": {"known_error": "On compounds with a large volume per atom in our tests, it missed measured formation enthalpies by 0.06 eV per atom and volumes by 1.7% on average. Its competing phases and elements may have used any of our builds. Put on one zero, their energies agreed within 0.13 meV per atom in nine of ten, but about one magnetic run in fifty ended in another state."}}, "run_times": {"relaxation_and_ground_state": ["The learned potential PET-MAD, first guess at the structure, which DFT may not use (10 atoms): 8 s on 4 vCPUs (AMD EPYC).", "Our DFT code, r²SCAN+rVV10 single point, 2 runs (10 atoms): 12 s (16 k-points) and 26 s (3×3×3 k-mesh, spin-polarised) on 4 vCPUs (Intel Xeon).", "Our DFT code, r²SCAN+rVV10 relaxation (10 atoms, 3×3×3 k-mesh, 5 steps): 18 s on 4 vCPUs (Intel Xeon).", "Our DFT code, r²SCAN+rVV10 relaxation (10 atoms, 5×5×5 k-mesh, 2 steps): 6 s on 16 vCPUs (Intel Xeon).", "Our DFT code, r²SCAN+rVV10 single point with band energies, 3 runs (10 atoms, 3×3×3 k-mesh): from 15 s (bands at 7 k-points) to 29 s (bands at 22 k-points) on 4 vCPUs (Intel Xeon), summing to 63 s.", "Our DFT code, r²SCAN+rVV10+SOC single point with band energies, 2 runs (10 atoms, 16 k-points): 7 s (bands at 9 k-points) and 7 s (with a search for the band edges over many further k-points) on 16 vCPUs (Intel Xeon).", "Together these used 14 vCPU-minutes."]}}